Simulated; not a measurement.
{"formula": "Th2OsPt3Si4", "space_group": "P-4m2", "property": "band gap", "method": {"name": "HSE06, without phonons or spin–orbit coupling", "program": "dft", "known_error": "In our tests HSE06 closed several narrow gaps, of up to 0.3 eV, and an optical one of 0.75 eV. A zero can also be false where the real crystal has a lower symmetry."}, "structure": {"cell": {"a": 4.2, "c": 9.999}, "sites": [["Th", "2g", 0, 0.5, 0.2486], ["Os", "1a", 0, 0, 0], ["Pt", "1b", 0.5, 0.5, 0], ["Pt", "2g", 0, 0.5, 0.6219], ["Si", "1c", 0.5, 0.5, 0.5], ["Si", "1d", 0, 0, 0.5], ["Si", "2g", 0, 0.5, 0.869]], "relaxed_in": "r²SCAN", "starting_structure": "a calculated one from the Alexandria database"}, "values": {"band_gap_eV": 0.0, "band_gap_with_spin_orbit_eV": null}, "ground_state": {"method": "r²SCAN", "program": "dft", "energy_above_hull_meV_per_atom": 0, "band_gap_eV": 0.0, "band_gap_with_spin_orbit_eV": 0.0, "magnetic_order": "none"}, "notes_on_the_results": {"notes": ["HSE06 with spin–orbit coupling wasn't run, since so plain a metal would have no gap with it either."]}, "run_times": {"this_property": ["HSE06 single point with band energies (10 atoms, 147 k-points, bands at 7 k-points): 55 s on 16 vCPUs (Intel Xeon)."]}}